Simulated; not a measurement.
{"formula": "ZnTa2O6", "space_group": "P4_2/mnm", "property": "Seebeck coefficient against doping and temperature", "of": {"carriers": "electrons"}, "method": {"name": "Boltzmann equation at a constant relaxation time, on HSE06's bands with spin–orbit coupling, as our own script fitted them to its levels and r²SCAN's", "program": "The DFT code and BoltzTraP2 26.3.1", "known_error": "In our only tests with gaps over 1 eV in r²SCAN, on three oxides and TiCoSb, whose gaps reach 2.2 eV, it fell short of all 14 measured coefficients, typically by a third. Our checks add no k-points between the lines that a note describes, so a value can occasionally be off by several times what they show, above all where many bands cross near an edge, as in a supercell."}, "notes": ["Each mass is that of one parabolic band with as many electrons and the same conductivity or Seebeck coefficient.", "The values without an axis are for grains of all orientations side by side.", "While one sign of carrier conducts, the coefficient depends on how the relaxation time changes with energy, and not on its length. The second set of values has scattering in proportion to the density of states, which in doped crystals missed measurements by more, nearly always falling short, and sometimes had the wrong sign.", "Doping only moves the Fermi level in the static crystal's bands, which is crude at 10²¹ per cm³. Phonon drag and polarons are left out, and whether the crystal can be so doped or so heated isn't calculated.", "The remaining notes are on the crystal's structure and ground state.", "In a wide-gap oxide of Ti, V, Nb, Ta, Mo or W, the gap in r²SCAN is typically 0 to 15% below the measured edge of absorption, by our tests."], "caution": "Some of these results are doubtful; see the notes after them.", "values": {"net_doping_per_cm3": [1e+18, 1e+19, 1e+20, 1e+21], "seebeck_coefficient_microvolt_per_K": {"300 K": [-678, -479, -282, -98], "600 K": [-746, -547, -349, -156], "900 K": [-781, -582, -384, -186]}, "seebeck_coefficient_with_scattering_by_density_of_states_microvolt_per_K": {"300 K": [-664, -466, -269, -83], "600 K": [-725, -527, -329, -134], "900 K": [-757, -558, -360, -162]}, "seebeck_coefficient_by_axis_microvolt_per_K": {"a": {"300 K": [-691, -492, -295, -109], "600 K": [-764, -565, -367, -173], "900 K": [-800, -602, -403, -205]}, "c": {"300 K": [-669, -470, -272, -88], "600 K": [-730, -532, -334, -139], "900 K": [-762, -563, -365, -166]}}, "conductivity_over_relaxation_time_1e18_per_ohm_m_s": {"300 K": [0.016, 0.16, 1.6, 16], "600 K": [0.016, 0.16, 1.6, 16], "900 K": [0.015, 0.15, 1.5, 15]}, "conductivity_over_relaxation_time_by_axis_1e18_per_ohm_m_s": {"a": {"300 K": [0.0094, 0.094, 0.95, 11], "600 K": [0.011, 0.11, 1.1, 12], "900 K": [0.011, 0.11, 1.1, 12]}, "c": {"300 K": [0.028, 0.28, 2.8, 26], "600 K": [0.026, 0.26, 2.5, 24], "900 K": [0.023, 0.23, 2.2, 21]}}, "fermi_level_above_the_conduction_band_bottom_eV": {"300 K": [-0.15, -0.09, -0.02, 0.08], "600 K": [-0.33, -0.21, -0.09, 0.06], "900 K": [-0.54, -0.36, -0.18, 0.03]}, "conductivity_mass_in_electron_masses": {"300 K": [1.8, 1.8, 1.8, 1.8], "600 K": [1.8, 1.8, 1.8, 1.8], "900 K": [1.9, 1.9, 1.9, 1.9]}, "seebeck_mass_in_electron_masses": {"300 K": [4.2, 4.2, 4.1, 3.5], "600 K": [3.5, 3.5, 3.5, 3.2], "900 K": [3.1, 3.1, 3.1, 2.8]}, "highest_power_factor_over_relaxation_time_1e10_W_per_m_K2_s": {"300 K": 17, "600 K": 38, "900 K": 51}, "doping_at_that_power_factor_per_cm3": {"300 K": 4e+20, "600 K": 9e+20, "900 K": 1e+21}, "seebeck_coefficient_at_that_power_factor_microvolt_per_K": {"300 K": -160, "600 K": -162, "900 K": -186}, "gap_of_these_bands_eV": 4.5}, "structure": {"cell": {"a": 4.739, "c": 9.188}, "sites": [["Zn", "2a", 0, 0, 0], ["Ta", "4e", 0, 0, 0.332], ["O", "4f", 0.3109, 0.3109, 0], ["O", "8j", 0.2957, 0.2957, 0.323]], "relaxed_in": "r²SCAN", "starting_structure": "a calculated one from the Materials Cloud three-dimensional crystals database, as copied in the data set Massive Atomic Diversity"}, "ground_state": {"method": "r²SCAN", "program": "dft", "energy_above_hull_meV_per_atom": 7, "magnetic_order": "none"}, "notes_on_the_results": {"notes": ["The bands are r²SCAN's, corrected by a fit to HSE06's own levels at 48 k-points. Near the edges the fit misses a point that is left out of it by about 6 meV, on average.", "The bands have a gap of 4.50 eV, against a gap of 3.43 eV in r²SCAN with spin–orbit coupling.", "Within 0.3 eV of their bottom, the conduction bands have minima at a point near k = (0.19, 0, 0) (one valley) and at Γ (one valley, 0.04 eV higher). Here k is in the reciprocal axes of the conventional cell. Valleys with a barrier of under 15 meV between them count as one. Where two bands cross, the interpolation can make the crossing look like a valley.", "The sums count the calculated bands' states within 1.2 eV of the band edges, with BoltzTraP2's limit on the Fermi function's argument (fd._FD_XMAX) set to 60. For the second set, our script finds the mean squared velocity at each energy in bins of 0.005 meV, on up to eight randomly shifted k-meshes.", "BoltzTraP2 interpolated the bands from 309 k-points that symmetry leaves distinct, and misses further points near the edges by about 1 meV. The crystal's lattice planes lie up to 9.2 Å apart, so each k-point near a band edge was put on a line of 12 across the zone, at right angles to those planes. As a check, the sums were repeated with lines of half as many, and with a Fourier series that is smoother from one line to the next, each time with other random shifts. That changes the given tables of Seebeck coefficients and conductivities by 3% or less, with a coefficient's size taken as at least 86 μV/K and at most 500.", "The highest power factor is sought among the dopings of 10¹⁷ to 10²¹ per cm³ that give the coefficient the carriers' own sign, and leave the Fermi level within 0.5 eV of the gap. At 900 K it is still rising at one of those limits.", "The remaining notes are on the crystal's structure and ground state.", "The crystal lies 7 meV per atom above another structure of this formula, a measured one (COD 2002311) in space group Pbcn."]}, "run_times": {"this_property": ["r²SCAN+SOC single point with band energies, 9 runs (18 atoms, 75 k-points): from 7 s (bands at 10 k-points) to 61 s (bands at 84 k-points) on 16 vCPUs, summing to 3.1 min.", "Gaussian-process model of a hybrid's correction to the bands, 4 runs: 1 to 2 s each on 4 vCPUs (AMD EPYC), summing to 5 s.", "HSE06+SOC single point with band energies, 3 runs (18 atoms, 18 k-points, light settings): from 85 s (bands at 12 k-points) to 2.4 min (bands at 18 k-points) on 16 vCPUs (AMD EPYC), summing to 5.5 min.", "BoltzTraP2, band interpolation and Boltzmann transport, 3 runs (18 atoms, 13 bands): from 35 s (309 irreducible k-points) to 39 s (199 irreducible k-points) on 4 vCPUs (Intel Xeon), summing to 1.8 min.", "BoltzTraP2, band interpolation and search for valleys (18 atoms, 13 bands, 120 irreducible k-points): 3 s on 4 vCPUs (Intel Xeon).", "Together these used 2.4 vCPU-hours."]}}